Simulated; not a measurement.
{"formula": "RbV5S8", "space_group": "Cm", "property": "infrared spectrum", "method": {"name": "r²SCAN+U (U = 1 eV on V), from the harmonic vibrations at Γ and the Born charges, with those charges from Berry phases, and with the electronic permittivity in HSE06", "program": "dft", "known_error": "In our tests of r²SCAN on 200 measured infrared and Raman lines of 41 crystals, half of the frequencies were within 1.6% and nine in ten within 7%, soft ones worst, but no intensity was compared with a measurement; none of those tests was on a magnet or was in r²SCAN+U."}, "notes": ["By symmetry, the optical modes are 39A, seen in both Raman and infrared spectra.", "Only a few kinds of bond are examined in naming a mode's motion, so it may also stretch others.", "The lines are at their harmonic, transverse frequencies. Stability away from Γ wasn't calculated. Intensities are areas, averaged over directions and for a mole of the formula as it's written. A relative one has the largest as 100. Only the main shares of the kinetic energy are given.", "The remaining notes are on the crystal's structure and ground state.", "r²SCAN can choose the wrong magnetic order, or give one to a crystal that really has none."], "caution": "Some of these results are doubtful; see the notes after them.", "structure": {"cell": {"a": 17.731, "b": 3.512, "c": 8.651, "beta": 105.04}, "sites": [["Rb", "2a", 0, 0, 0], ["V", "2a", 0.1527, 0, 0.4888], ["V", "2a", 0.214, 0, 0.856], ["V", "2a", 0.508, 0, 0.498], ["V", "2a", 0.7913, 0, 0.1542], ["V", "2a", 0.8438, 0, 0.5225], ["S", "2a", 0.0764, 0, 0.6681], ["S", "2a", 0.2606, 0, 0.3424], ["S", "2a", 0.3387, 0, 0.0165], ["S", "2a", 0.4163, 0, 0.6743], ["S", "2a", 0.5883, 0, 0.3219], ["S", "2a", 0.666, 0, 0.9922], ["S", "2a", 0.7388, 0, 0.6644], ["S", "2a", 0.9263, 0, 0.3445]], "relaxed_in": "r²SCAN", "starting_structure": "a calculated one from the Materials Project"}, "values": {"infrared_active_lines": 39, "strongest_line_cm-1": 317, "its_intensity_km_per_mol": 432, "total_intensity_km_per_mol": 5063, "highest_polar_longitudinal_frequency_cm-1": 406, "lines": [{"frequency_cm-1": 65, "symmetry": "A", "relative_intensity": 7, "raman_active": true, "kinetic_energy": "Rb 75%"}, {"frequency_cm-1": 69, "symmetry": "A", "relative_intensity": 3, "raman_active": true, "kinetic_energy": "Rb 85%"}, {"frequency_cm-1": 85, "symmetry": "A", "relative_intensity": 7, "raman_active": true, "kinetic_energy": "Rb 77%"}, {"frequency_cm-1": 101, "symmetry": "A", "relative_intensity": 3, "raman_active": true, "kinetic_energy": "V 60%, S 39%"}, {"frequency_cm-1": 102, "symmetry": "A", "relative_intensity": 2, "raman_active": true, "kinetic_energy": "V 52%, S 38%"}, {"frequency_cm-1": 111, "symmetry": "A", "relative_intensity": 11, "raman_active": true, "kinetic_energy": "V 65%, S 34%"}, {"frequency_cm-1": 116, "symmetry": "A", "relative_intensity": 4, "raman_active": true, "kinetic_energy": "V 62%, S 38%"}, {"frequency_cm-1": 121, "symmetry": "A", "relative_intensity": 25, "raman_active": true, "kinetic_energy": "V 65%, S 34%"}, {"frequency_cm-1": 129, "symmetry": "A", "relative_intensity": 7, "raman_active": true, "kinetic_energy": "V 62%, S 38%"}, {"frequency_cm-1": 138, "symmetry": "A", "relative_intensity": 16, "raman_active": true, "kinetic_energy": "V 62%, S 36%"}, {"frequency_cm-1": 142, "symmetry": "A", "relative_intensity": 3, "raman_active": true, "kinetic_energy": "V 66%, S 34%"}, {"frequency_cm-1": 157, "symmetry": "A", "relative_intensity": 10, "raman_active": true, "kinetic_energy": "V 59%, S 39%"}, {"frequency_cm-1": 172, "symmetry": "A", "relative_intensity": 2, "raman_active": true, "kinetic_energy": "V 59%, S 40%"}, {"frequency_cm-1": 178, "symmetry": "A", "relative_intensity": 52, "raman_active": true, "kinetic_energy": "V 65%, S 34%"}, {"frequency_cm-1": 181, "symmetry": "A", "relative_intensity": 11, "raman_active": true, "kinetic_energy": "V 63%, S 37%"}, {"frequency_cm-1": 221, "symmetry": "A", "relative_intensity": 87, "raman_active": true, "kinetic_energy": "S 83%, V 17%", "motion": "stretches V–S"}, {"frequency_cm-1": 234, "symmetry": "A", "relative_intensity": 10, "raman_active": true, "kinetic_energy": "S 93%", "motion": "stretches V–S"}, {"frequency_cm-1": 240, "symmetry": "A", "relative_intensity": 46, "raman_active": true, "kinetic_energy": "S 80%, V 20%", "motion": "stretches V–S"}, {"frequency_cm-1": 247, "symmetry": "A", "relative_intensity": 14, "raman_active": true, "kinetic_energy": "S 94%", "motion": "stretches V–S"}, {"frequency_cm-1": 258, "symmetry": "A", "relative_intensity": 7, "raman_active": true, "kinetic_energy": "S 79%, V 21%"}, {"frequency_cm-1": 263, "symmetry": "A", "relative_intensity": 7, "raman_active": true, "kinetic_energy": "S 84%, V 16%"}, {"frequency_cm-1": 267, "symmetry": "A", "relative_intensity": 5, "raman_active": true, "kinetic_energy": "S 65%, V 35%"}, {"frequency_cm-1": 270, "symmetry": "A", "relative_intensity": 10, "raman_active": true, "kinetic_energy": "S 81%, V 19%", "motion": "stretches V–S"}, {"frequency_cm-1": 281, "symmetry": "A", "relative_intensity": 57, "raman_active": true, "kinetic_energy": "S 78%, V 22%", "motion": "stretches V–S"}, {"frequency_cm-1": 285, "symmetry": "A", "relative_intensity": 43, "raman_active": true, "kinetic_energy": "S 71%, V 29%", "motion": "stretches V–S"}, {"frequency_cm-1": 289, "symmetry": "A", "relative_intensity": 66, "raman_active": true, "kinetic_energy": "S 69%, V 31%", "motion": "stretches V–S"}, {"frequency_cm-1": 295, "symmetry": "A", "relative_intensity": 25, "raman_active": true, "kinetic_energy": "S 63%, V 37%", "motion": "stretches V–S"}, {"frequency_cm-1": 295, "symmetry": "A", "relative_intensity": 83, "raman_active": true, "kinetic_energy": "S 76%, V 24%", "motion": "stretches V–S"}, {"frequency_cm-1": 299, "symmetry": "A", "relative_intensity": 23, "raman_active": true, "kinetic_energy": "S 80%, V 20%", "motion": "stretches V–S"}, {"frequency_cm-1": 304, "symmetry": "A", "relative_intensity": 65, "raman_active": true, "kinetic_energy": "S 71%, V 29%", "motion": "stretches V–S"}, {"frequency_cm-1": 307, "symmetry": "A", "relative_intensity": 59, "raman_active": true, "kinetic_energy": "S 71%, V 29%", "motion": "stretches V–S"}, {"frequency_cm-1": 317, "symmetry": "A", "relative_intensity": 100, "raman_active": true, "kinetic_energy": "S 75%, V 25%", "motion": "stretches V–S"}, {"frequency_cm-1": 321, "symmetry": "A", "relative_intensity": 55, "raman_active": true, "kinetic_energy": "S 67%, V 33%", "motion": "stretches V–S"}, {"frequency_cm-1": 336, "symmetry": "A", "relative_intensity": 9, "raman_active": true, "kinetic_energy": "S 84%, V 16%", "motion": "stretches V–S"}, {"frequency_cm-1": 343, "symmetry": "A", "relative_intensity": 55, "raman_active": true, "kinetic_energy": "S 73%, V 27%", "motion": "stretches V–S"}, {"frequency_cm-1": 355, "symmetry": "A", "relative_intensity": 24, "raman_active": true, "kinetic_energy": "S 73%, V 27%", "motion": "stretches V–S"}, {"frequency_cm-1": 367, "symmetry": "A", "relative_intensity": 21, "raman_active": true, "kinetic_energy": "S 76%, V 24%", "motion": "stretches V–S"}, {"frequency_cm-1": 371, "symmetry": "A", "relative_intensity": 93, "raman_active": true, "kinetic_energy": "S 56%, V 44%", "motion": "stretches V–S"}, {"frequency_cm-1": 395, "symmetry": "A", "relative_intensity": 43, "raman_active": true, "kinetic_energy": "S 59%, V 41%", "motion": "stretches V–S"}]}, "ground_state": {"method": "r²SCAN", "program": "dft", "energy_above_hull_meV_per_atom": 0, "magnetic_order": "ferrimagnetic", "kind_of_order_is_decided_in_this_method": false}, "notes_on_the_results": {"notes": ["In r²SCAN the gap is under 0.3 eV, so the crystal was relaxed again in r²SCAN+U, with a U of 1 eV on V. These results are for that crystal, and the structure that is given is the one from which it began. The new cell is 3.0% larger, with the space group P1, and its gap on the k-mesh is 0.65 eV. Any axes, sites and symmetries in these results are that group's. In our tests HSE06's electronic permittivity was 5% below the measured one in MnO, and 7 to 25% below PBEsol+U's in four oxides.", "The second strongest line, at 371 cm⁻¹, is 93% as strong as the strongest, so a small error could make them change places.", "The Born charges, as means over directions and each element's atoms, are 1.52 for Rb, 2.26 for V and −1.60 for S. A line's dipole needn't follow from the mean Born charges, since their principal values run from 1.05 to 1.86 for Rb, from −0.65 to 5.42 for V and from −3.66 to 0.14 for S.", "The remaining notes are on the crystal's structure and ground state.", "The crystal's relaxation began in space group C2/m with 14 atoms in the primitive cell, and didn't keep that symmetry.", "The magnetic order is undecided, since the order that was lowest in rougher runs has no final run on this structure.", "The pattern of the opposed spins is in doubt, since the order that was lowest in rougher runs seems to lack a change of structure by which the ground state gained.", "Against the structure on which the magnetic orders were first compared, the lowest one's relaxation shifts atoms by up to 0.13 Å.", "Calculated moments can open a gap as narrow as this crystal's in one that is really a metal, as r²SCAN's do in TaSe₂, though a real gap may also be wider."]}, "run_times": {"this_property": ["r²SCAN+U single point, 10 runs (14 atoms, spin-polarised): from 26 s (20 k-points, light settings) to 1.9 min (60 k-points) on 4 vCPUs (Intel Xeon), summing to 12 min.", "r²SCAN+U single point, 3 runs (14 atoms, spin-polarised): from 9 s (48 k-points) to 74 s (160 k-points) on 16 vCPUs, summing to 1.8 min.", "r²SCAN+U search for the lowest filling of the orbitals, 3 runs (14 atoms, spin-polarised, light settings): from 44 s (16 k-points) to 2.8 min (15 k-points) on 4 vCPUs (Intel Xeon), summing to 4.7 min.", "r²SCAN+U relaxation, 4 runs (14 atoms, spin-polarised): from 30 s (168 k-points, 2 steps) to 73 s (72 k-points, 5 steps) on 16 vCPUs, summing to 3.0 min.", "r²SCAN+U single point with band energies, 2 runs (14 atoms, 168 k-points, spin-polarised): 21 s (bands at 46 k-points) and 43 s (bands at 276 k-points) on 16 vCPUs (AMD EPYC).", "r²SCAN+U finite-difference Γ-point phonons with their ground state (14 atoms, 168 k-points, spin-polarised): 78 min on 16 vCPUs (Intel Xeon).", "r²SCAN+U single point with Berry-phase polarisation, 85 runs (14 atoms, 220 k-points, spin-polarised): 28 s to 1.9 min each on 16 vCPUs, summing to 88 min.", "HSE06 single point (14 atoms, 36 k-points, spin-polarised): 12 min on 16 vCPUs (AMD EPYC).", "HSE06 DFPT permittivity and Born charges with their ground state (14 atoms, 36 k-points, further k-points of its own for the field's response, spin-polarised): 46 min on 32 vCPUs (Intel Xeon).", "Together these used 75 vCPU-hours."]}}